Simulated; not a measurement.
{"series": "recombinative desorption, as the site's atoms change (reaction: F* + H* → HF(g); crystal: Ge; face: (111)-2×2 with adatoms; cover of the other sites: none; site: an adatom and the nearest rest atom)", "what_changes": "the site's atoms", "about": "These values are gathered from the members' own records, and the series may have further members that aren't given here. A pair of members is compared in the methods that have both. The methods disagree on it if two put it in opposite orders, each by more than any stated margin, and it's otherwise too close to tell if one is within that margin. Signs are counted likewise. A percentage is null where the mean size is within the margin. Agreement between methods doesn't show that they're right.", "quantities": [{"quantity": "the barrier from the lowest earlier minimum on the surface to the saddle, in eV", "methods_and_checks": ["Plane-wave PAW DFT on slabs in the DFT code, with no zero-point terms. A learned potential proposed the structures, r²SCAN+rVV10 converged them, and any other method is a single point on those. This sort of step missed our check against measurements. Against 6 measured barriers to the desorption of H₂ from Si, Ge and diamond, and of HCl and HBr from Ge, with zero-point terms added and the lowest of our mechanisms for each, r²SCAN+rVV10 was off by 0.33 eV on average (15% of their mean size), and too high in 4. On the same structures the error was 0.34 eV (15%) in HSE06-D3(BJ), 0.43 eV (19%) in rev-vdW-DF2, 0.49 eV (21%) in RPBE. Of 8 differences over 0.3 eV between those cases, r²SCAN+rVV10 had the right sign in 8, and was off by 0.63 eV (39%) on average. Most of the references rest on desorption peaks with an assumed prefactor, and are uncertain by about 15%. The largest misses, on diamond, are each for one mechanism. RPBE has no dispersion term, so can put a state that dispersion binds, as it does a large adsorbed molecule, far too high. The methods' agreement is therefore also counted without it."], "members": [{"member": "at an adatom and the nearest rest atom (Ge–F and Ge–H)", "r²SCAN+rVV10": 1.36, "HSE06-D3(BJ)": 1.46, "rev-vdW-DF2": 1.11, "RPBE": 1.29}, {"member": "at an adatom and the nearest rest atom (Ge–F and Sn–H)", "r²SCAN+rVV10": 1.19, "HSE06-D3(BJ)": 1.3, "rev-vdW-DF2": 0.94, "RPBE": 1.11}], "agreement": {"margin": 0.03, "all methods but RPBE": {"on_each_member's_sign": {"agree": 2, "disagree": 0}, "on_each_pair's_order": {"agree": 1, "disagree": 0}}, "all methods": {"on_each_member's_sign": {"agree": 2, "disagree": 0}, "on_each_pair's_order": {"agree": 1, "disagree": 0}}, "HSE06-D3(BJ) against r²SCAN+rVV10": {"on_each_member's_sign": {"agree": 2, "disagree": 0}, "on_each_pair's_order": {"agree": 1, "disagree": 0}, "mean_difference": 0.105, "mean_absolute_difference_as_percent_of_the_mean_size": 8.2, "mean_absolute_difference_in_changes_between_members_as_percent_of_their_mean_size": 5.9}, "rev-vdW-DF2 against r²SCAN+rVV10": {"on_each_member's_sign": {"agree": 2, "disagree": 0}, "on_each_pair's_order": {"agree": 1, "disagree": 0}, "mean_difference": -0.25, "mean_absolute_difference_as_percent_of_the_mean_size": 19.6, "mean_absolute_difference_in_changes_between_members_as_percent_of_their_mean_size": 0.0}, "RPBE against r²SCAN+rVV10": {"on_each_member's_sign": {"agree": 2, "disagree": 0}, "on_each_pair's_order": {"agree": 1, "disagree": 0}, "mean_difference": -0.075, "mean_absolute_difference_as_percent_of_the_mean_size": 5.9, "mean_absolute_difference_in_changes_between_members_as_percent_of_their_mean_size": 5.9}}}, {"quantity": "the largest rise on the whole way from the reactants to the products, any desorption included, in eV", "methods_and_checks": ["Plane-wave PAW DFT on slabs in the DFT code, with no zero-point terms. A learned potential proposed the structures, r²SCAN+rVV10 converged them, and any other method is a single point on those. This sort of step missed our check against measurements. Against 6 measured barriers to the desorption of H₂ from Si, Ge and diamond, and of HCl and HBr from Ge, with zero-point terms added and the lowest of our mechanisms for each, r²SCAN+rVV10 was off by 0.33 eV on average (15% of their mean size), and too high in 4. On the same structures the error was 0.34 eV (15%) in HSE06-D3(BJ), 0.43 eV (19%) in rev-vdW-DF2, 0.49 eV (21%) in RPBE. Of 8 differences over 0.3 eV between those cases, r²SCAN+rVV10 had the right sign in 8, and was off by 0.63 eV (39%) on average. Most of the references rest on desorption peaks with an assumed prefactor, and are uncertain by about 15%. The largest misses, on diamond, are each for one mechanism. RPBE has no dispersion term, so can put a state that dispersion binds, as it does a large adsorbed molecule, far too high. The methods' agreement is therefore also counted without it."], "members": [{"member": "at an adatom and the nearest rest atom (Ge–F and Ge–H)", "r²SCAN+rVV10": 1.36, "HSE06-D3(BJ)": 1.46, "rev-vdW-DF2": 1.11, "RPBE": 1.29}, {"member": "at an adatom and the nearest rest atom (Ge–F and Sn–H)", "r²SCAN+rVV10": 1.19, "HSE06-D3(BJ)": 1.3, "rev-vdW-DF2": 0.94, "RPBE": 1.11}], "agreement": {"margin": 0.03, "all methods but RPBE": {"on_each_member's_sign": {"agree": 2, "disagree": 0}, "on_each_pair's_order": {"agree": 1, "disagree": 0}}, "all methods": {"on_each_member's_sign": {"agree": 2, "disagree": 0}, "on_each_pair's_order": {"agree": 1, "disagree": 0}}, "HSE06-D3(BJ) against r²SCAN+rVV10": {"on_each_member's_sign": {"agree": 2, "disagree": 0}, "on_each_pair's_order": {"agree": 1, "disagree": 0}, "mean_difference": 0.105, "mean_absolute_difference_as_percent_of_the_mean_size": 8.2, "mean_absolute_difference_in_changes_between_members_as_percent_of_their_mean_size": 5.9}, "rev-vdW-DF2 against r²SCAN+rVV10": {"on_each_member's_sign": {"agree": 2, "disagree": 0}, "on_each_pair's_order": {"agree": 1, "disagree": 0}, "mean_difference": -0.25, "mean_absolute_difference_as_percent_of_the_mean_size": 19.6, "mean_absolute_difference_in_changes_between_members_as_percent_of_their_mean_size": 0.0}, "RPBE against r²SCAN+rVV10": {"on_each_member's_sign": {"agree": 2, "disagree": 0}, "on_each_pair's_order": {"agree": 1, "disagree": 0}, "mean_difference": -0.075, "mean_absolute_difference_as_percent_of_the_mean_size": 5.9, "mean_absolute_difference_in_changes_between_members_as_percent_of_their_mean_size": 5.9}}}, {"quantity": "the reaction energy, in eV", "methods_and_checks": ["Plane-wave PAW DFT on slabs in the DFT code, with no zero-point terms. A learned potential proposed the structures, r²SCAN+rVV10 converged them, and any other method is a single point on those. This sort of step missed our check against measurements. Against 6 measured barriers to the desorption of H₂ from Si, Ge and diamond, and of HCl and HBr from Ge, with zero-point terms added and the lowest of our mechanisms for each, r²SCAN+rVV10 was off by 0.33 eV on average (15% of their mean size), and too high in 4. On the same structures the error was 0.34 eV (15%) in HSE06-D3(BJ), 0.43 eV (19%) in rev-vdW-DF2, 0.49 eV (21%) in RPBE. Of 8 differences over 0.3 eV between those cases, r²SCAN+rVV10 had the right sign in 8, and was off by 0.63 eV (39%) on average. Most of the references rest on desorption peaks with an assumed prefactor, and are uncertain by about 15%. The largest misses, on diamond, are each for one mechanism. RPBE has no dispersion term, so can put a state that dispersion binds, as it does a large adsorbed molecule, far too high. The methods' agreement is therefore also counted without it."], "members": [{"member": "at an adatom and the nearest rest atom (Ge–F and Ge–H)", "r²SCAN+rVV10": 1.2, "HSE06-D3(BJ)": 1.12, "rev-vdW-DF2": 0.87, "RPBE": 0.74}, {"member": "at an adatom and the nearest rest atom (Ge–F and Sn–H)", "r²SCAN+rVV10": 0.78, "HSE06-D3(BJ)": 0.71, "rev-vdW-DF2": 0.46, "RPBE": 0.32}], "agreement": {"margin": 0.03, "all methods but RPBE": {"on_each_member's_sign": {"agree": 2, "disagree": 0}, "on_each_pair's_order": {"agree": 1, "disagree": 0}}, "all methods": {"on_each_member's_sign": {"agree": 2, "disagree": 0}, "on_each_pair's_order": {"agree": 1, "disagree": 0}}, "HSE06-D3(BJ) against r²SCAN+rVV10": {"on_each_member's_sign": {"agree": 2, "disagree": 0}, "on_each_pair's_order": {"agree": 1, "disagree": 0}, "mean_difference": -0.075, "mean_absolute_difference_as_percent_of_the_mean_size": 7.6, "mean_absolute_difference_in_changes_between_members_as_percent_of_their_mean_size": 2.4}, "rev-vdW-DF2 against r²SCAN+rVV10": {"on_each_member's_sign": {"agree": 2, "disagree": 0}, "on_each_pair's_order": {"agree": 1, "disagree": 0}, "mean_difference": -0.325, "mean_absolute_difference_as_percent_of_the_mean_size": 32.8, "mean_absolute_difference_in_changes_between_members_as_percent_of_their_mean_size": 2.4}, "RPBE against r²SCAN+rVV10": {"on_each_member's_sign": {"agree": 2, "disagree": 0}, "on_each_pair's_order": {"agree": 1, "disagree": 0}, "mean_difference": -0.46, "mean_absolute_difference_as_percent_of_the_mean_size": 46.5, "mean_absolute_difference_in_changes_between_members_as_percent_of_their_mean_size": 0.0}}}]}